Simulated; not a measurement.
{"formula": "ZrTiPd", "space_group": "Amm2", "property": "plasma frequency and Fermi velocity", "method": {"name": "r²SCAN", "program": "The DFT code and BoltzTraP2 26.3.1", "known_error": "In our tests on 28 metals, its plasma frequencies missed the measured ones by 13% in the median and were mostly too high, most of all in the magnets Fe and FeSn, at 1.7 and 2.6 times the measured."}, "notes": ["BoltzTraP2 interpolated the bands from 1099 irreducible k-points. The sums over the Fermi surface are at 300 K, without spin–orbit coupling. The plasma frequency is Drude's, unscreened. All electrons are taken to have one mean free path λ, which isn't calculated. Correlations that make electrons heavier are left out.", "These are the figures of the magnetic order that is given, and can change much with that order."], "caution": "The crystal's structure or ground state is in some doubt; see the notes after the results.", "structure": {"cell": {"a": 8.597, "b": 5.466, "c": 9.233}, "sites": [["Zr", "4c", 0.1932, 0, 0], ["Zr", "4c", 0.3112, 0, 0.3353], ["Ti", "2a", 0, 0, 0.4885], ["Ti", "2b", 0.5, 0, 0.8059], ["Ti", "4d", 0, 0.2432, 0.2522], ["Pd", "4c", 0.2453, 0, 0.6633], ["Pd", "4e", 0.5, 0.2432, 0.0557]], "relaxed_in": "r²SCAN", "starting_structure": "a calculated one from the Materials Project"}, "values": {"plasma_frequency_eV": 1.82, "rms_fermi_velocity_1e5_m_per_s": 1.42, "resistivity_times_mean_free_path_1e-16_ohm_m2": 23.0, "lowest_plasma_frequency_eV": 1.55, "highest_plasma_frequency_eV": 1.98, "resistivity_times_mean_free_path_along_best_axis_1e-16_ohm_m2": 20.2, "resistivity_times_mean_free_path_along_worst_axis_1e-16_ohm_m2": 31.3, "spin_polarisation_of_current_percent": 4}, "ground_state": {"method": "r²SCAN", "program": "dft", "energy_above_hull_meV_per_atom": 49, "magnetic_order": "ferromagnetic", "kind_of_order_is_decided_in_this_method": false}, "notes_on_the_results": {"notes": ["The plasma frequency is 1.98 eV along c, 1.89 along b and 1.55 along a, with a root mean square of 1.82.", "The resistivity times λ is 20.2 × 10⁻¹⁶ Ω m² along c, 20.4 along b and 31.3 along a, with a harmonic mean of 23.0.", "The mean plasma frequency is 1.31 eV for the majority spin and 1.26 eV for the minority spin, which add in squares. In these sums the two spins have 0.57 and 0.56 states per eV and atom, with root-mean-square velocities of 1.44 and 1.40 × 10⁵ m/s. With one relaxation time, the current's spin polarisation is 4%, in favour of the majority spin.", "The remaining notes are on the crystal's structure and ground state.", "The magnetic order is undecided, since the lowest states are too close to rank with confidence. DFT often gives a metal weak moments that the real one lacks, so this one's may not be real."]}, "run_times": {"this_property": ["r²SCAN single point with band energies, 9 runs (12 atoms, 486 k-points, spin-polarised): from 74 s (bands at 366 k-points) to 3.3 min (bands at 434 k-points) on 16 vCPUs, summing to 23 min.", "BoltzTraP2, band interpolation and Boltzmann transport, 4 runs (12 atoms): from 6 s (17 bands, 172 irreducible k-points) to 13 s (18 bands, 1,099 irreducible k-points) on 4 vCPUs (AMD EPYC), summing to 33 s.", "Together these used 6.0 vCPU-hours."]}}